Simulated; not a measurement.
{"formula": "Rb2UBr6", "space_group": "Fm-3m", "property": "band gap", "method": {"name": "HSE06, without phonons or spin–orbit coupling", "program": "dft", "known_error": "We have no test on such magnets, and in our tests on four magnetic dioxides of actinides HSE06 missed the measured gap by 0.3 eV on average."}, "notes": ["The least direct gap is taken within one spin.", "Spin–orbit coupling, which is left out, splits a partly filled f shell, and may change this gap markedly.", "The remaining notes are on the crystal's structure and ground state.", "A real form can lie above another if it is made at high pressure or temperature. DFT can also misrank two forms, as r²SCAN puts rutile above anatase, and hcp Co above bcc.", "The ground state's moments on uranium are the spins alone, without the orbital moments that spin–orbit coupling brings. The real moments on uranium, and their order, may be quite different, or they may vanish.", "r²SCAN+U can choose the wrong magnetic order, or give one to a crystal that really has none.", "With a U, an order of the f orbitals can distort a crystal far more than it really does."], "caution": "The crystal's structure or ground state is in some doubt; see the notes after the results.", "structure": {"cell": {"a": 11.044}, "sites": [["Rb", "8c", 0.25, 0.25, 0.25], ["U", "4a", 0, 0, 0], ["Br", "24e", 0.2517, 0, 0]], "relaxed_in": "r²SCAN+U (U = 1 eV on uranium)", "starting_structure": "a calculated one from the Materials Project"}, "values": {"band_gap_eV": 2.99, "gap_type": "indirect", "least_direct_gap_eV": 3.08, "least_direct_gap_at": "L", "band_gap_with_spin_orbit_eV": null, "sizes_of_the_largest_moments_within_atomic_spheres_μB": {"U": 1.93}}, "ground_state": {"method": "r²SCAN+U", "program": "dft", "energy_above_hull_meV_per_atom": 11, "band_gap_eV": 1.67, "band_gap_with_spin_orbit_eV": 1.55, "magnetic_order": "ferromagnetic", "kind_of_order_is_decided_in_this_method": false}, "notes_on_the_results": {"notes": ["Both edges belong to the majority spin.", "HSE06 with spin–orbit coupling isn't set up here for magnets. The change that the coupling makes in r²SCAN+U would leave a gap of 2.87 eV, but what it does to this partly filled shell there needn't hold in HSE06.", "The remaining notes are on the crystal's structure and ground state.", "The crystal's relaxation began in space group I4/mmm with 9 atoms in the primitive cell, and ended within 0.03 Å of the higher symmetry of space group Fm-3m.", "The crystal lies 11 meV per atom above another structure of this formula, one from Alexandria in space group P2_1/c.", "The magnetic order is undecided, since the lowest states are too close to rank with confidence. The spins lie 7.8 Å or more apart and hardly couple, so they would be paramagnetic at all but the lowest temperatures.", "The gap depends on the order: in r²SCAN+U and on the same k-points, another state, with opposed spins and no net moment, has a gap that is 0.11 eV wider.", "An order of the f orbitals strains the crystal by up to 0.5% and shifts atoms by up to 0.03 Å, which is averaged out in the structure that is given."]}, "run_times": {"this_property": ["HSE06 single point with band energies, 2 runs (9 atoms, 3×3×3 k-mesh, bands at 6 k-points, spin-polarised): 3.9 to 4.7 min each on 16 vCPUs (AMD EPYC).", "PBEsol+U single point, 2 runs (9 atoms, 2×2×2 k-mesh, spin-polarised): 7 to 22 s each on 4 vCPUs (AMD EPYC).", "PBEsol+U search for the lowest filling of the orbitals (9 atoms, 2×2×2 k-mesh, spin-polarised, light settings): 35 s on 4 vCPUs (AMD EPYC).", "Together these used 2.4 vCPU-hours."]}}